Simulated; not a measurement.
{"film": "NiSi", "face": "NiSi(111)", "precursor": "Ni(CH2CHCH2)2", "co_reactants": ["SiH3Cl"], "about": "A calculated cycle of thermal atomic layer deposition (ALD), in growth on one face of the film itself, so it says nothing of nucleation on another material. Its values are calculated, and use a measurement only where they say so. The precursor and the process may never have been tried, and volatility wasn't calculated. * marks an adsorbed species, (g) a gas and (s) a solid. Formulas show which atoms are joined, and no multiple bonds.", "caveat": "In rev-vdW-DF2's tests of this slab with Cl, CO and an adatom, a finer k-mesh than the energies' moved an energy of adsorption by up to 0.01 eV (0.8%), a wider cell (where the site was the same) by 0.009 eV (0.7%), and more held layers by 0.03 eV (2.3%), where the percentages are of those energies' mean size.", "series": ["Thermal ALD on NiSi(111) with SiH3Cl, in which the metal's precursor changes", "Thermal ALD on NiSi(111) from Ni(CH2CHCH2)2, in which the co-reactant changes", "Thermal ALD from Ni(CH2CHCH2)2 and SiH3Cl, in which the film or its face changes"], "conditions": "Ni(CH2CHCH2)2 at 10 Pa for 2 s, then SiH3Cl at 100 Pa for 10 s, each followed by 5 s in vacuum.", "method": {"slab": "The slab was cut from the crystal at rev-vdW-DF2's lattice (a = 5.156, b = 3.364, c = 5.600 Å), and is 8.2 Å thick, with its lowest 57% of atoms held and Ni and Si outermost. In rev-vdW-DF2 it had the lowest surface energy, by only 1 to 3%, of 39 endings of 9 low-index faces that aren't polar, each in its smallest cell, at chemical potentials midway between those of the film's equilibria with its two neighbouring solids.", "dft": "Plane-wave PAW DFT in our DFT code. Each adsorbed fragment and each step was calculated alone on a slab about 11 to 14 Å wide. Learned potentials proposed poses and paths, and rev-vdW-DF2 gave the structures and the adsorbates' harmonic vibrations. r²SCAN+rVV10, optB88-vdW and RPBE are single points on those. optB88-vdW is close kin to rev-vdW-DF2, so their agreement shows little. RPBE has no dispersion, and can leave a molecule unbound on those structures, which acts as a false barrier to its landing, so its kinetics means little for bulky precursors.", "network": "The steps were listed by rule: the loss of each ligand, the scissions of small fragments, chosen transfers of H and of ligands, and the ways to volatile products. A step outside that list may be faster. A metal complex or silane that any of our cycles doses is taken only in the pose in which it lands, even where a step makes it on the face. Some have a form that is lower by 0.2 to about 2 eV, so such a step can be far too slow. A larger ligand breaks down only by the one or two routes that a rough search with the learned potential PET-MAD found easiest, and takes H in one order. That choice matters: for one Ru precursor, adding other cycles' carbon fragments cut the growth 7 to 600 times, and the precursor's own deposition thousands of times.", "rates": "Harmonic transition-state theory, on the adsorbates' own modes less a saddle's lowest, with those under 50 cm⁻¹ raised to that, and ideal gases with their full entropy. There's no tunnelling, and equivalent paths count once. Diffusion and a molecule's landing in its adsorbed state are assumed to have no barrier. An atom joins or leaves a solid, with no barrier, as a bare adatom. On a flat face a lone one usually lies well above the solid, so the last ligand may leave more easily at a real step or island. A metal atom can also do so with one of the face's O, as at a kink, and in a further run with one halogen. Either can give etching, which may or may not be real. Where DFT's layers of a compound film's own elements, or of Al or Zn, gather into islands, atoms also pass straight between those and the solids, which can speed etching as well as growth, though a step's values are a lone adatom's. Other atoms first have to leave theirs.", "simulation": "Our own mean-field rate equations, with 15 sites a nm² and nothing fitted to measurements, ran from the clean face for up to 100 cycles. Residues can go on building up for thousands, so even a growth that isn't marked as still changing may later fall, or stop. By-products never return, one with a metal, Si or B but no C or H leaves no faster than its vapour pressure in that functional allows (where it isn't also a reactant, and the calculated solids and 100 Pa of O2 can make it up; RPBE's is often many powers of ten above the others', and can give false etching), and the face keeps its structure. In a cycle, residues stay on top and block the face, and a solid that their chemical potentials favour is only noted. The precursor was also run by itself, on the steps that all its cycles on this face share, and once more with its metal's carbides, nitrides, oxides and phosphides free to grow and one atomic layer of the film within reach. Any carbon of its own can also become graphite, with no barrier, in a third such run, and in no other. In those three its own O, and its N except on a nitride, are crowded as its other fragments are. No other solid has a surface of its own, so the model can miss the growth of an oxide that ends a real window. The cycles ended sooner only where they repeated exactly, or were very slow to integrate. Any others are marked as still changing if their deposit varied by over 5% plus 0.005 atoms a nm² in the last 30, unless they swing. A swing's mean can depend on the time steps. The metal and each calculated compound of the film's two elements can grow, with no barrier to nucleation or to mixing, though a bare metal atom reaches a compound only through its pure solid, and one atomic layer of the earlier film can react in each cycle, or in the whole of a reactant's run by itself. Many windows rest on that depth. Si or B that nothing takes up stays adsorbed, so its dose limits itself by assumption. Bare foreign adatoms that are under 1e-20 a site name no solid, unless the face also holds islands of them, or bare carbon chains.", "crowding": "A fragment's binding weakens as in DFT's layers of it, or of one with the same two or more atoms other than H, and steeply beyond the densest, which a small cell can make too sharp for a large ligand. Any other, and NH3, is raised by the layer's spreading pressure times its van der Waals footprint, and if it's volatile by at most its binding. Any attraction in DFT's layers is left out, unless single atoms gather into islands. A gas with a calculated vapour pressure counts as volatile above 1e-4 Pa, a sharp switch that can itself start or stop the growth. Only this cycle's own layers lend their curves, so another cycle on this face may crowd the same fragment differently. A molecule that may lie on top of the layer takes almost no room, so one that evaporates slowly can pile up past a layer. A metal complex's saddle is raised as its reactants are, and any other by the mean of its two sides. There are no hydrogen bonds between unlike species, so NH3 and H2O are hindered too much. In 5678 of our rev-vdW-DF2 calculations of a fragment or a saddle in a layer of another, made after this rule was chosen, the mean rise was 0.52 eV, and 0.80 eV by this rule, whose mean error was 0.50 eV (77% of the rises' mean size). 40% of those layers were of O, CO, Cl or F, and 75% on pure metals. A full layer can jam, since a step's products need their whole size in it, which can give a false lack of growth. Growth can be very sensitive to those sizes: making one residue 7% smaller cut one cycle's a hundredfold, and giving fragments that differ only in H their own sizes, in place of one, moved some onsets by over 200 K, in several functionals alike. The model also assumes that H crowds only H, that bare metal atoms crowd only each other, that a co-reactant's own O, N, halogen, Si, B, Al or Zn species crowd only each other (but for O beside a halide or oxide precursor), and that all the rest crowd each other. In DFT's layers those groups do crowd each other. The assumption stands in for a real layer's defects and for reactions on top of it, so the groups' amounts can add up to more than a real face holds. One further run has a single group. Where a layer was calculated in two cells, and its lone fragment binds more strongly in the wider one than in the narrower, that gain is left out, as is any smaller repulsion."}, "checks_against_measurements": ["This model missed our pass mark against published processes (70% of each outcome right, and temperatures within 50 K, better than guessing their median and 75% in order). So did an earlier version, whose cases guided its changes. It ran at its own doses, on flat faces, and is fitted to no case, but wasn't built blind to any. Growth counted, self-limited or not, at any temperature that the paper tried, unless one foreign solid stayed favoured. The figures are rev-vdW-DF2's. Its new cases are too few for a pass. Of 6 processes that grew the metal, it grew it in 3, but all of those are just old cases with one more dose. In 6 that grew an oxide or a nitride, it grew no metal, but nothing else either. For 7 precursors, its temperatures of decomposition were a mean 219 K from the published ones (42% of the absolute temperature; +162 K with its sign), or 120 K (23%; +40 K) if their carbon can become graphite, against 85 K for guessing their median. Many of the published ones are only upper bounds, and one is disputed. On the old cases, which are no test of the changes, it grew the metal in 19 of the 24 that did (RPBE in 4, and rev-vdW-DF2 in 2 if every adsorbate crowds every other), and wrongly in 3 of the 11 that didn't. It was off by 78 K (16%; +58 K) in 18 lowest reported temperatures of growth, against 47 K for guessing, and by 267 K (50%; +255 K) in 8 of decomposition, or 126 K (24%; +37 K) with graphite, against 86 K. Temperatures outside 50 to 650 °C count as those ends, and without graphite 9 of the 15 precursors didn't decompose below 650 °C. Most of the processes that grew the metal burn the ligands of Ru, Rh or Ir, and none confirms the model's growth from a chloride, or of a silicide or an aluminide.", "Against the tabulated enthalpies of 26 whole reactions of 12 precursors (halides, carbonyls and RuO₄), for each molecule of precursor, the mean absolute error was 1.57 eV (47% of the mean size) in rev-vdW-DF2, 1.59 (47%) in r²SCAN+rVV10, 1.94 (57%) in optB88-vdW and 1.76 (52%) in RPBE. Every one was too far uphill in every method, so the methods' spread doesn't show this error. VASP repeated three of them in all but RPBE, and was a further 0.05 to 0.36 eV uphill (2% to 13% of the error). In rev-vdW-DF2, 93 differences between them of over 0.3 eV (5.1 on average) were 15% off, and 95% had the right sign. So rev-vdW-DF2 missed our pass mark (0.5 eV and 15%). For 3 that burn two precursors' ligands, the mean absolute error was 5.53 eV (8.9% of the mean size) in rev-vdW-DF2, 4.46 (7.1%) in r²SCAN+rVV10, 5.67 (9.1%) in optB88-vdW and 4.88 (7.8%) in RPBE. So rev-vdW-DF2 missed our pass mark (the same).", "Against 15 barriers of small molecules on Ru, Rh, Ir and NiAl, derived from measurements (three are those of functionals that match molecular beams, one of them RPBE), the mean absolute error was 0.41 eV (46% of the mean size) in rev-vdW-DF2, 0.50 (55%) in r²SCAN+rVV10, 0.35 (39%) in optB88-vdW and 0.16 (18%) in RPBE. On average rev-vdW-DF2 put the 7 from the gas 0.56 eV (77%) too low, the 5 splittings on the surface 0.29 eV (31%) too low and the 3 recombinations 0.28 eV (22%) too high. In rev-vdW-DF2, 29 differences between them of over 0.2 eV (0.87 on average) were 58% off, and 86% had the right sign. So rev-vdW-DF2 missed our pass mark (0.2 eV and 25%, with differences under 50% off and 85% right in sign). RPBE met it. Trends between faces are barely tested. No measured case had a halogen, a precursor or a large ligand, or was on Mo or a silicide.", "Against 9 binding energies of H, O and small molecules on Ru, Rh and Ir, derived from measurements, the mean absolute error was 0.33 eV (29% of the mean size) in rev-vdW-DF2, 0.49 (43%) in r²SCAN+rVV10, 0.33 (29%) in optB88-vdW and 0.29 (25%) in RPBE. In rev-vdW-DF2, all of them were too strong. RPBE's error is mostly that of NH₃ and two alkanes, which it binds too weakly or not at all. In rev-vdW-DF2, 7 differences between them of over 0.2 eV (0.61 on average) were 25% off, and 100% had the right sign. So rev-vdW-DF2 missed our pass mark (0.2 eV and 25%, with differences under 50% off and 85% right in sign). Trends between faces are barely tested. No measured case had a halogen, a precursor or a large ligand, or was on Mo or a compound."], "this_network": {"fragments": 56, "steps": {"with a saddle": 78, "with an estimated top": 1, "dropped, since a fragment of theirs falls apart by itself": 1}, "layers": 13}, "how_steps_are_given": "Each functional's list is the reaction energy and the barrier (electronic, in eV), and log10 of the rate constant per second at 200, 300 and 400 °C. All are for the bare face, and count from reactants that lie apart, so crowding changes them. A rate is the constant times each reactant's coverage, and a landing's is for one site at its dose's pressure. The bonds and the prefactor are rev-vdW-DF2's, and the prefactor goes with the electronic barrier at 300 °C. The lists of fastest steps rank only scissions, chosen transfers and desorption, and not additions or most other reverse steps, which may be faster.", "cycle": {"simulation": "rev-vdW-DF2's at 300 °C", "outcome": "unlimited growth, off the film's composition, with solid C favoured; the precursor by itself deposits more if its residues can form Ni3C (which is unstable to its elements at 300 °C, and so stands for an impure film)", "its last cycle's balance for each Ni atom, to two figures, without traces but with side reactions, which an endless supply of gas can make huge": "Ni(CH2CHCH2)2(g) + 0.11 SiH3Cl(g) → 0.86 Ni(s) + 0.052 SiCl2(g) + 3 C2H2(g) + 2.1 H2(g)", "route": "One closed route along that cycle's net flows, for one unit of Ni. Others run beside it, so its net reaction needn't be the balance. On balance this route takes up no SiH3Cl.", "net": {"reaction": "Ni(CH2CHCH2)2(g) → Ni(s) + 3 C2H2(g) + 2 H2(g)", "electronic energy, and free energy at 200, 300 and 400 °C with each gas at 1 bar, in eV": {"rev-vdW-DF2": [6.2, 2.86, 2.29, 1.71], "r²SCAN+rVV10": [6.66, 3.32, 2.75, 2.17], "optB88-vdW": [6.02, 2.68, 2.11, 1.53], "RPBE": [5.85, 2.51, 1.94, 1.36]}, "agreement": "The functionals agree on the sign at 300 °C, where they differ by up to 0.81 eV, or 36% of its mean size.", "by_other_methods": {"about": "Enthalpy at 298 K, partly from measurement. The gases and the solid's free atoms are in each method, in Gaussians, with rev-vdW-DF2's vibrations. The atoms condense by their elements' measured enthalpies of sublimation (CRC Handbook, 2000), and a compound forms from its elements in rev-vdW-DF2. It has no spin–orbit coupling, whose lowering of a heavy atom would put deposition further downhill. No rate or simulation uses it. Against the tabulated enthalpies of 12 reductions of gaseous halides and oxides by H₂, the mean absolute error was 0.46 eV (20% of the mean size) in ωB97M-V, 0.55 (23%) in ωB97M(2) and 0.35 (15%) in CCSD(T). So ωB97M-V missed our pass mark (0.5 eV and 15%). On the 26 reactions by which the slabs' methods were checked, the mean absolute error was 0.72 eV (21% of the mean size) in ωB97M-V, 0.85 (25%) in ωB97M(2) and 0.32 (9.4%) in CCSD(T). On the 3 that burn ligands, the mean absolute error was 1.68 eV (2.7% of the mean size) in ωB97M-V, 1.68 (2.7%) in ωB97M(2) and 0.32 (2.1%) in CCSD(T) (on the 1 that gave a value). No scored case had Rh or Ir. The double hybrid ωB97M(2) can break down on Ni and Co complexes: it gives 4.0 eV for Ni(CO)4 → Ni + 4 CO, over twice CCSD(T)'s 1.9. No scored case had Co.", "enthalpy_at_25_°C_eV": {"CCSD(T)": 5.37, "ωB97M-V": 4.76, "ωB97M(2)": 6.44}}}, "doses": [{"dose": "Ni(CH2CHCH2)2", "sum": "Ni(s) + Ni(CH2CHCH2)2(g) → 2 Ni(CH2CHCH)* + H2(g)", "steps": [{"step": "Ni(CH2CHCH2)2(g) → Ni(CH2CHCH2)2*", "rev-vdW-DF2": [-3.2, 0.0, 3.8, 3.8, 3.8], "r²SCAN+rVV10": [-3.56, 0.0, 3.8, 3.8, 3.8], "optB88-vdW": [-3.25, 0.0, 3.8, 3.8, 3.8], "RPBE": [-1.78, 0.0, 3.8, 3.8, 3.8]}, {"step": "Ni(CH2CHCH2)2* → Ni(CH2CHCH2)* + CH2CHCH2*", "rev-vdW-DF2": [-1.67, 0.6, 6.6, 7.7, 8.4], "r²SCAN+rVV10": [-1.85, 0.63, 6.3, 7.4, 8.1], "optB88-vdW": [-1.61, 0.67, 5.8, 7.0, 7.8], "RPBE": [-1.55, 0.82, 4.3, 5.7, 6.7], "bonds_at_the_saddle": "Ni–C 2.45 Å", "log10_prefactor": 12.9}, {"step": "Ni(CH2CHCH2)* → Ni(CH2CHCH)* + H*", "times": "2", "rev-vdW-DF2": [-0.17, 1.23, 1.3, 3.3, 4.8], "r²SCAN+rVV10": [-0.31, 1.22, 1.5, 3.5, 4.9], "optB88-vdW": [-0.14, 1.3, 0.5, 2.7, 4.3], "RPBE": [-0.03, 1.38, -0.3, 2.1, 3.7], "bonds_at_the_saddle": "C–H 1.75 Å", "log10_prefactor": 14.2}, {"step": "2 H* → H2*", "rev-vdW-DF2": [1.15, 1.33, -0.4, 2.0, 3.7], "r²SCAN+rVV10": [1.43, 1.52, -2.3, 0.4, 2.3], "optB88-vdW": [1.15, 1.39, -1.0, 1.5, 3.2], "RPBE": [1.08, 1.35, -0.6, 1.8, 3.5], "bonds_at_the_saddle": "H–H 0.88 Å", "log10_prefactor": 13.7}, {"step": "H2* → H2(g)", "rev-vdW-DF2": [0.07, 0.07, 10.9, 10.9, 10.8], "r²SCAN+rVV10": [0.06, 0.06, 11.0, 11.0, 10.9], "optB88-vdW": [0.08, 0.08, 10.7, 10.7, 10.7], "RPBE": [-0.02, 0.0, 11.8, 11.6, 11.4], "log10_prefactor": 11.5}, {"step": "Ni(s) → Ni*", "reaction_energy_eV": {"rev-vdW-DF2": -0.51, "r²SCAN+rVV10": -0.51, "optB88-vdW": -0.49, "RPBE": -0.59}}, {"step": "Ni* + CH2CHCH2* → Ni(CH2CHCH2)*", "rev-vdW-DF2": [0.61, 1.51, -2.6, 0.3, 2.3], "r²SCAN+rVV10": [0.73, 1.65, -4.0, -0.9, 1.2], "optB88-vdW": [0.56, 1.52, -2.7, 0.2, 2.2], "RPBE": [0.5, 1.55, -3.0, -0.1, 2.0], "bonds_at_the_saddle": "Ni–C 3.09 Å", "log10_prefactor": 13.5}]}, {"dose": "SiH3Cl", "sum": "2 Ni(CH2CHCH)* → 2 Ni(s) + 3 C2H2(g) + H2(g)", "steps": [{"step": "Ni(CH2CHCH)* → Ni* + CH2CHCH*", "times": "2", "rev-vdW-DF2": [-0.07, 0.68, 5.5, 6.7, 7.6], "r²SCAN+rVV10": [-0.13, 0.59, 6.4, 7.5, 8.3], "optB88-vdW": [-0.06, 0.73, 5.0, 6.3, 7.3], "RPBE": [-0.12, 0.74, 4.9, 6.2, 7.2], "bonds_at_the_saddle": "Ni–C 2.69 Å", "log10_prefactor": 12.8}, {"step": "CH2CHCH* → CHCHCH* + H*", "times": "2", "rev-vdW-DF2": [-0.31, 0.84, 5.8, 7.1, 8.0], "r²SCAN+rVV10": [-0.37, 0.89, 5.2, 6.6, 7.6], "optB88-vdW": [-0.37, 0.87, 5.4, 6.8, 7.7], "RPBE": [-0.31, 0.9, 5.1, 6.5, 7.5], "bonds_at_the_saddle": "C–H 1.58 Å", "log10_prefactor": 14.4}, {"step": "CHCHCH* → C2H2* + CH*", "times": "2", "rev-vdW-DF2": [0.18, 1.6, -3.5, -0.6, 1.4], "r²SCAN+rVV10": [0.06, 1.6, -3.4, -0.6, 1.4], "optB88-vdW": [0.27, 1.67, -4.2, -1.2, 0.9], "RPBE": [0.25, 1.78, -5.3, -2.2, 0.1], "bonds_at_the_saddle": "C–C 2.24 Å", "log10_prefactor": 13.5}, {"step": "2 CH* → C2H2*", "rev-vdW-DF2": [-0.19, 1.48, -3.1, -0.3, 1.6], "r²SCAN+rVV10": [-0.15, 1.59, -4.2, -1.2, 0.9], "optB88-vdW": [-0.2, 1.5, -3.3, -0.5, 1.5], "RPBE": [-0.3, 1.45, -2.7, 0.0, 1.9], "bonds_at_the_saddle": "C–C 2.11 Å", "log10_prefactor": 12.7}, {"step": "C2H2* → C2H2(g)", "times": "3", "rev-vdW-DF2": [2.81, 2.81, -11.8, -6.8, -3.2], "r²SCAN+rVV10": [3.17, 3.17, -15.7, -9.9, -5.9], "optB88-vdW": [2.72, 2.72, -10.8, -5.9, -2.5], "RPBE": [2.24, 2.24, -5.7, -1.7, 1.1], "log10_prefactor": 18.0}, {"step": "2 H* → H2*", "values": "as above"}, {"step": "H2* → H2(g)", "values": "as above"}, {"step": "Ni* → Ni(s)", "times": "2", "reaction_energy_eV": {"rev-vdW-DF2": 0.51, "r²SCAN+rVV10": 0.51, "optB88-vdW": 0.49, "RPBE": 0.59}}]}]}, "competing_reactions": {"fastest_steps_of_each_reactant_and_ligand": {"Ni(CH2CHCH2)2*": [{"step": "Ni(CH2CHCH2)2* → Ni(CH2CHCH2)* + CH2CHCH2*", "values": "as above"}, {"step": "Ni(CH2CHCH2)2* → Ni(CH2CHCH2)(CH2CHCH)* + H*", "rev-vdW-DF2": [-0.7, 1.21, 1.9, 3.8, 5.2], "r²SCAN+rVV10": [-0.88, 1.24, 1.6, 3.6, 5.0], "optB88-vdW": [-0.68, 1.21, 1.9, 3.8, 5.2], "RPBE": [-0.64, 1.26, 1.4, 3.4, 4.9], "bonds_at_the_saddle": "C–H 1.66 Å", "log10_prefactor": 14.5}, {"step": "Ni(CH2CHCH2)2* + H* → Ni(CH2CHCH2)* + CH3CHCH2*", "rev-vdW-DF2": [-1.08, 1.5, -2.4, 0.4, 2.3], "r²SCAN+rVV10": [-1.1, 1.76, -5.1, -1.9, 0.4], "optB88-vdW": [-1.05, 1.55, -2.9, 0.0, 2.0], "RPBE": [-1.13, 1.68, -4.3, -1.2, 0.9], "bonds_at_the_saddle": "Ni–C 2.15 Å, C–H 1.85 Å", "log10_prefactor": 13.6}, {"step": "Ni(CH2CHCH2)2* → Ni(CH2CHCH2)2(g)", "rev-vdW-DF2": [3.2, 3.2, -15.1, -9.3, -5.3], "r²SCAN+rVV10": [3.56, 3.56, -18.9, -12.4, -7.9], "optB88-vdW": [3.25, 3.25, -15.6, -9.7, -5.6], "RPBE": [1.78, 1.78, 0.0, 3.2, 5.3], "log10_prefactor": 18.9}], "SiH3Cl*": [{"step": "SiH3Cl* → SiH3Cl(g)", "rev-vdW-DF2": [0.35, 0.35, 11.6, 12.1, 12.4], "r²SCAN+rVV10": [0.37, 0.37, 11.5, 12.0, 12.3], "optB88-vdW": [0.41, 0.41, 11.0, 11.6, 11.9], "RPBE": [-0.18, 0.0, 13.0, 13.1, 13.1], "log10_prefactor": 15.2}, {"step": "SiH3Cl* → SiH2Cl* + H*", "rev-vdW-DF2": [-1.26, 0.17, 9.8, 10.1, 10.3], "r²SCAN+rVV10": [-1.47, 0.14, 10.2, 10.4, 10.6], "optB88-vdW": [-1.24, 0.22, 9.2, 9.6, 9.9], "RPBE": [-1.21, 0.27, 8.8, 9.3, 9.6], "bonds_at_the_saddle": "Si–H 1.50 Å", "log10_prefactor": 11.6}, {"step": "SiH3Cl* → SiH3* + Cl*", "rev-vdW-DF2": [-1.33, 6.8, 7.7, 8.3], "r²SCAN+rVV10": [-1.53, 0.44, 7.2, 8.0, 8.6], "optB88-vdW": [-1.3, 0.55, 6.1, 7.1, 7.8], "RPBE": [-1.27, 0.61, 5.5, 6.6, 7.4], "bonds_at_the_saddle": "Si–Cl 2.31 Å", "log10_prefactor": 11.9}], "CH2CHCH2*": [{"step": "CH2CHCH2* → CH2CHCH* + H*", "rev-vdW-DF2": [0.37, 1.31, 1.2, 3.3, 4.8], "r²SCAN+rVV10": [0.28, 1.34, 0.8, 3.0, 4.6], "optB88-vdW": [0.37, 1.38, 0.4, 2.6, 4.2], "RPBE": [0.34, 1.39, 0.3, 2.6, 4.2], "bonds_at_the_saddle": "C–H 1.76 Å", "log10_prefactor": 14.8}]}, "the_precursor_alone": {"about": "One dose and purge of the precursor on the clean face at 400 °C, in rev-vdW-DF2's simulation.", "gases_given_off_less_taken_up_per_nm2": {"C2H2(g)": 67, "H2(g)": 50, "Ni(CH2CHCH2)2(g)": -24, "CH3CHCH2(g)": 0.72, "CH3(g)": 0.027}, "left_on_each_nm2": {"Ni*": 7.8, "C2*": 3.5, "C*": 0.24}, "one_of_its_routes": "Ni(CH2CHCH2)2(g) → Ni* + 3 C2H2(g) + 2 H2(g)", "steps": [{"step": "Ni(CH2CHCH2)2(g) → Ni(CH2CHCH2)2*", "values": "as above"}, {"step": "Ni(CH2CHCH2)2* → Ni(CH2CHCH2)* + CH2CHCH2*", "values": "as above"}, {"step": "Ni(CH2CHCH2)* → Ni(CH2CHCH)* + H*", "values": "as above"}, {"step": "Ni(CH2CHCH)* → Ni* + CH2CHCH*", "values": "as above"}, {"step": "CH2CHCH2* → CH2CHCH* + H*", "values": "as above"}, {"step": "CH2CHCH* → CHCHCH* + H*", "times": "2", "values": "as above"}, {"step": "CHCHCH* → C2H2* + CH*", "times": "2", "values": "as above"}, {"step": "2 CH* → C2H2*", "values": "as above"}, {"step": "C2H2* → C2H2(g)", "times": "3", "values": "as above"}, {"step": "2 H* → H2*", "times": "2", "values": "as above"}, {"step": "H2* → H2(g)", "times": "2", "values": "as above"}]}, "by_thermodynamics": {"about": "Each reactant's most favourable overall reaction by itself or with the film, whatever its rate, among the calculated solids and this network's gases, by rev-vdW-DF2's free energy at 300 °C.", "Ni(CH2CHCH2)2": {"reaction": "13 NiSi(s) + Ni(CH2CHCH2)2(g) → 7 Ni2Si(s) + 6 SiC(s) + 5 H2(g)", "electronic energy, and free energy at 200, 300 and 400 °C with each gas at 1 bar, in eV": {"rev-vdW-DF2": [-2.92, -5.7, -6.09, -6.47], "r²SCAN+rVV10": [-3.6, -6.38, -6.77, -7.15], "optB88-vdW": [-3.31, -6.09, -6.49, -6.87], "RPBE": [-0.91, -3.69, -4.08, -4.46]}, "agreement": "The functionals agree on the sign at 300 °C, where they differ by up to 2.69 eV, or 46% of its mean size."}, "SiH3Cl": {"reaction": "3/4 NiSi(s) + SiH3Cl(g) → 3/4 NiSi2(s) + 1/4 SiCl4(g) + 3/2 H2(g)", "electronic energy, and free energy at 200, 300 and 400 °C with each gas at 1 bar, in eV": {"rev-vdW-DF2": [-0.2, -0.54, -0.6, -0.66], "r²SCAN+rVV10": [-0.25, -0.59, -0.65, -0.71], "optB88-vdW": [-0.09, -0.43, -0.49, -0.55], "RPBE": [-0.02, -0.36, -0.42]}}}, "decomposition_in_the_gas": {"method": "Single points in Gaussian bases in our DFT code, on PBE0-D3(BJ) structures, for the single steps that a search with the learned potential OrbMol-v2 found likeliest. Saddles have transition-state theory's rates, and bonds that break without one a ceiling, from rejoining at every collision. The rates are for 10 Pa of the vapour in 100 Pa of N2, and are forward ones alone, so less is lost where the products rejoin. Surfaces, chains and routes of several steps aren't counted, and can be far faster. Against 5 measured rates of silanes' and aluminium alkyls' eliminations at high pressure, the rates were off by a mean factor of 18.1 in ωB97M-V, 19.8 in PBE0-D3(BJ) and 86.0 in r²SCAN-D4. As free-energy barriers, in ωB97M-V, 8 differences between them of over 0.2 eV (0.68 on average) were 29% off, and 100% had the right sign. So ωB97M-V missed our pass mark (tenfold, with differences under 50% off and 85% right in sign). No transition metal's rate was checked, nor the slowing at low pressure. These rates aren't in the simulation.", "Ni(CH2CHCH2)2": {"fastest_at_400_°C": "Ni(CH2CHCH2)2 → Ni + CH2CHCH2CH2CHCH2", "doubts": ["Some of these results are doubtful; see the notes after them."], "log10 of a ceiling on the calculated channels' forward rate per second at 200, 300 and 400 °C": {"ωB97M-V": [-9.1, -4.5, -1.2], "PBE0-D3(BJ)": [-11.0, -6.0, -2.5], "r²SCAN-D4": [-18.6, -11.8, -7.0], "ωB97M(2)": [-25.7, -17.7, -12.1], "CCSD(T)": [-18.4, -12.1, -7.7]}, "notes_on_the_results": {"doubts": ["The fastest channel, Ni(CH2CHCH2)2 → Ni + CH2CHCH2CH2CHCH2, needs a change of spin, so its real rate may be lower by many powers of ten.", "ωB97M-V's energy of Ni(CH2CHCH2)2 → Ni + CH2CHCH2CH2CHCH2 is 84 kJ/mol below CCSD(T)'s 334 (both electronic), so the main value is unsure.", "The energy of Ni(CH2CHCH2)2 → Ni + CH2CHCH2CH2CHCH2 by ωB97M(2) lies 66 kJ/mol outside the other functionals' 250 to 357 (all electronic). Either side may be wrong."]}}, "SiH3Cl": {"fastest_at_400_°C": "SiH3Cl → SiHCl + H2", "log10 of the calculated channels' forward rate per second at 200, 300 and 400 °C": {"ωB97M-V": [-16.1, -11.2, -7.7], "PBE0-D3(BJ)": [-14.9, -10.2, -6.9], "r²SCAN-D4": [-14.4, -9.8, -6.6], "ωB97M(2)": [-17.2, -12.1, -8.5], "CCSD(T)": [-16.5, -11.5, -8.0]}}}}, "simulated_growth": {"about": "Simulated every 25 °C. Growth is the metal's atoms a nm² in the last cycle, and counts from 0.15. It's unlimited, as in chemical vapour deposition, if it's over 30 or if a dose of the precursor by itself still deposits over a quarter as much after 200 to 1,900 s of it, on the shared steps, which lack any traps or routes that this cycle's add. That deposit may then still be changing, by tenfold or more. What one reactant deposits otherwise is named at about that share, and etching is a net loss of the metal. Such rates assume an endless supply of gas. Self-limited growth needn't be saturated, since the cycle may clear the residues that stop a reactant by itself. A window is where growth is self-limited, the metal's share of the deposit is within 9 at.% of the film's, the precursor doesn't go on depositing with its residues, and no foreign solid is named. One is named only if it's favoured at the end of every dose (in unlimited growth, of the precursor's), among the elements and the incomplete set of compounds, nearly all binary, that were calculated. The face also has to hold over one atom a nm² of each of its foreign elements, even if only in whole ligands, so a solid may be favoured within a window too. Of several, the one that gains most for each of its atoms is named, though another may be more stable. All four functionals put every checked deposition from a halide, a carbonyl or RuO4 too far uphill, by about half of its enthalpy's mean size, so a lack of growth, or etching, may be false even where they agree.", "doubt": "Any metal from the precursor by itself grows at this compound face's rates, though it would soon cover the face, so such growth may be false. The precursor's carbon has no sink in the model's main runs, so any that stays shuts the face, and limits the growth by assumption. A lack of deposition by the precursor alone, or a window's upper end, is therefore no sign that it's stable. In the other limit, if its carbon can also become graphite with no barrier, which may be too easy, the precursor alone first goes on depositing at 325 °C in rev-vdW-DF2. Only bare C atoms and chains become graphite, so any other fragments can jam the face, and delay that by over 100 K.", "rev-vdW-DF2": {"outcomes": {"50 to 275 °C": "no growth of NiSi, with solid C favoured", "300 to 650 °C": "unlimited growth, off the film's composition, with solid C favoured; the precursor by itself deposits more if its residues can form Ni3C (which is unstable to its elements at 300 °C, and so stands for an impure film)"}, "°C": [100, 150, 200, 250, 300, 350, 400], "Ni in a cycle": [0, 0, 0.029, 0.095, 0.19, 1.2, 3.9], "Si in a cycle": [0, 0, 0.015, 0.015, 0.01, 0.035, 0.1], "Ni from the precursor alone, with no sink for its carbon": [0, 0, 0, 0.03, 0.052, 0.97, 3.9], "the same if its residues can form solids": [0, 0, 0, 0.029, 0.52, 7.7, 51], "Ni from the precursor alone, if its residues can form solids, and its carbon graphite, with no barrier": [0, 0, 0, 0.029, 0.058, 1.5, 4.6], "still_changing_in_the_last_cycle": "225 to 275 °C", "earlier_cycles_that_did_grow_where_the_last_doesn't,_if_ten_or_more": {"250 °C": 69, "275 °C": 41}, "C left in broken ligands by its first dose": [11, 17, 19, 19, 16, 7.7, 7.3], "at_275_°C_where_the_cycles_give_no_growth": {"left_on_each_nm2": {"Ni*": 7.1, "NiCl*": 4.7, "Ni(CH2CHCH)*": 3.1, "CHCHCH*": 0.18}, "most_limiting_step": "SiH3Cl* → SiH2Cl* + H*, in the dose and purge of SiH3Cl. Its barrier on the bare face is 0.17 eV. Made ten times faster both ways, it raises the growth a few cycles later from 0.032 to 0.27, the most of 23 tried that pile up no residue. Over the last 20 of 200 more cycles the mean growth is 0.82 with that haste, and 0.027 without."}}, "r²SCAN+rVV10": {"outcomes": {"50 °C": "no growth of NiSi", "75 to 300 °C": "no growth of NiSi, with solid C favoured", "325 to 350 °C": "unlimited growth, off the film's composition, with solid C favoured", "375 to 650 °C": "unlimited growth, off the film's composition, with solid C favoured; the precursor by itself deposits more if its residues can form Ni3C (which is unstable to its elements at 300 °C, and so stands for an impure film)"}, "°C": [100, 150, 200, 250, 300, 350, 400], "Ni in a cycle": [0, 0, 0.0093, 0.039, 0.14, 1.1, 2.4], "Si in a cycle": [0, 0, 0, 0, 0, 0.011, 0.044], "Ni from the precursor alone, with no sink for its carbon": [0, 0, 0.0072, 0.023, 0.046, 0.8, 2.5], "the same if its residues can form solids": [0, 0, 0.0072, 0.023, 0.03, 0.88, 8.7], "Ni from the precursor alone, if its residues can form solids, and its carbon graphite, with no barrier": [0, 0, 0.0072, 0.023, 0.029, 0.9, 3.6], "still_changing_in_the_last_cycle": "125 and 250 °C", "earlier_cycles_that_did_grow_where_the_last_doesn't,_if_ten_or_more": {"250 °C": 69, "275 °C": 26, "300 °C": 13}, "C left in broken ligands by its first dose": [11, 16, 18, 19, 17, 8.3, 8.1], "at_300_°C_where_the_cycles_give_no_growth": {"left_on_each_nm2": {"Ni*": 7.8, "NiCl*": 4.3, "Ni(CH2CHCH)*": 2.8, "NiCl2*": 0.36}, "most_limiting_step": "CHCHCH* → C2H2* + CH*, in the dose and purge of SiH3Cl. Its barrier on the bare face is 1.60 eV. Made ten times faster both ways, it raises the growth a few cycles later from 0.14 to 0.49, the most of 8 tried that pile up no residue. Over the last 20 of 200 more cycles the mean growth is 0.49 with that haste, and 0.14 without."}}, "optB88-vdW": {"outcomes": {"50 °C": "no growth of NiSi", "75 to 225 °C": "no growth of NiSi, with solid C favoured", "250 °C": "self-limited growth, off the film's composition, with solid C favoured", "275 °C": "no growth of NiSi, with solid C favoured", "300 °C": "unlimited growth, off the film's composition, with solid C favoured", "325 to 650 °C": "unlimited growth, off the film's composition, with solid C favoured; the precursor by itself deposits more if its residues can form Ni3C (which is unstable to its elements at 300 °C, and so stands for an impure film)"}, "°C": [100, 150, 200, 250, 300, 350, 400], "Ni in a cycle": [0, 0, 0.017, 0.26, 0.25, 1.2, 4.9], "Si in a cycle": [0, 0, 0.019, 0.13, 0.028, 0.076, 0.18], "Ni from the precursor alone, with no sink for its carbon": [0, 0, 0, 0.022, 0.091, 1.1, 4.9], "the same if its residues can form solids": [0, 0, 0, 0.019, 0.1, 5.2, 32], "Ni from the precursor alone, if its residues can form solids, and its carbon graphite, with no barrier": [0, 0, 0, 0.022, 0.092, 1.2, 6.2], "still_changing_in_the_last_cycle": "225 and 275 °C", "earlier_cycles_that_did_grow_where_the_last_doesn't,_if_ten_or_more": {"275 °C": 86}, "C left in broken ligands by its first dose": [11, 14, 19, 19, 16, 7.7, 7.0], "at_225_°C_where_the_cycles_give_no_growth": {"left_on_each_nm2": {"Ni*": 2.6, "SiClCH2CHCH2*": 2.6, "CHCHCH*": 2.5}, "most_limiting_step": "None was confirmed. Making CHCHCH* → C2H2* + CH* ten times faster both ways raises the growth a few cycles later from 0.084 to 0.17, the most of 16 tried that pile up no residue, but that gain fades. Over the last 20 of 200 more cycles the mean growth is 0.036 with that haste, and 0.082 without. No other step was followed so long."}}, "RPBE": {"outcomes": {"50 °C": "no growth of NiSi", "75 to 325 °C": "no growth of NiSi, with solid C favoured", "350 °C": "self-limited growth, off the film's composition, with solid C favoured", "375 °C": "unlimited growth, off the film's composition, with solid C favoured", "400 °C": "unlimited growth, off the film's composition, with solid C favoured; the precursor by itself deposits more if its residues can form Ni3C (which is unstable to its elements at 300 °C, and so stands for an impure film)", "425 to 475 °C": "unlimited growth, off the film's composition, with solid C favoured", "500 to 650 °C": "unlimited growth, off the film's composition, with solid C favoured; the precursor by itself deposits more if its residues can form Ni3C (which is unstable to its elements at 300 °C, and so stands for an impure film)"}, "°C": [100, 150, 200, 250, 300, 350, 400], "Ni in a cycle": [0, 0, 0, 0, 0.015, 0.53, 1.6], "Si in a cycle": [0, 0, 0, 0, 0, 0, 0], "Ni from the precursor alone, with no sink for its carbon": [0, 0, 0, 0, 0, 0.099, 1.4], "the same if its residues can form solids": [0, 0, 0, 0, 0, 0.11, 1.9], "Ni from the precursor alone, if its residues can form solids, and its carbon graphite, with no barrier": [0, 0, 0, 0, 0, 0.25, 3.7], "still_changing_in_the_last_cycle": "75 and 350 °C", "C left in broken ligands by its first dose": [2.5, 5.3, 9.2, 8.4, 8.1, 7.1, 1.7], "at_325_°C_where_the_cycles_give_no_growth": {"left_on_each_nm2": {"Ni*": 2.6, "CHCHCH*": 2.1, "Si*": 1.1, "Cl*": 1.1}, "most_limiting_step": "CHCHCH* → C2H2* + CH*, in the dose and purge of SiH3Cl. Its barrier on the bare face is 1.78 eV. Made ten times faster both ways, it raises the growth a few cycles later from 0.098 to 0.98, the most of 15 tried that pile up no residue. Over the last 20 of 200 more cycles the mean growth is 1.8 with that haste, and 0.0049 without."}}, "rev-vdW-DF2, if every adsorbate crowds every other": {"50 to 100 °C": "no growth of NiSi", "125 to 350 °C": "no growth of NiSi, with solid C favoured", "375 °C": "self-limited growth, off the film's composition", "400 °C": "self-limited growth, off the film's composition, with solid C favoured", "425 °C": "unlimited growth, off the film's composition, with solid C favoured", "450 to 475 °C": "unlimited growth, off the film's composition, with solid C favoured; a dose converts or removes nearly all of the main solid within reach, so the amounts may depend on that assumed depth", "500 to 650 °C": "unlimited growth, off the film's composition, with solid C favoured"}, "rev-vdW-DF2, if a metal atom can join or leave the film with one halogen, as at a kink": {"50 to 275 °C": "no growth of NiSi, with solid C favoured", "300 to 650 °C": "unlimited growth, off the film's composition, with solid C favoured; the precursor by itself deposits more if its residues can form Ni3C (which is unstable to its elements at 300 °C, and so stands for an impure film)"}}, "one_simulated_cycle": {"about": "Cycle 100 of rev-vdW-DF2's simulation at 300 °C, on each nm². Only the largest amounts are given.", "doses": [{"dose": "Ni(CH2CHCH2)2", "gases_given_off_less_taken_up": {"C2H2(g)": 0.28, "Ni(CH2CHCH2)2(g)": -0.19, "H2(g)": 0.073}, "left_after_its_purge": {"Ni*": 7.8, "NiCl*": 4.7, "Ni(CH2CHCH)*": 3.1, "C2*": 0.39, "C*": 0.064, "CHCHCH*": 0.055}, "change_in_solids": {"Ni(s)": -0.46}}, {"dose": "SiH3Cl", "gases_given_off_less_taken_up": {"H2(g)": 0.34, "C2H2(g)": 0.29, "SiH3Cl(g)": -0.02, "SiCl2(g)": 0.01}, "left_after_its_purge": {"Ni*": 7.8, "NiCl*": 4.7, "Ni(CH2CHCH)*": 2.5, "CHCHCH*": 0.51, "C2*": 0.36, "C*": 0.1}, "change_in_solids": {"Ni(s)": 0.63}}]}, "simulated_window_up_to_400_°C": {"rev-vdW-DF2": "none", "r²SCAN+rVV10": "none", "optB88-vdW": "none", "RPBE": "none", "agreement": "No functional has one.", "rev-vdW-DF2, if every adsorbate crowds every other": "none", "rev-vdW-DF2, if a metal atom can join or leave the film with one halogen, as at a kink": "none", "self-limited growth, without the window's other conditions": {"rev-vdW-DF2": "none", "r²SCAN+rVV10": "none", "optB88-vdW": "250 °C", "RPBE": "350 °C"}}}